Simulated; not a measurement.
{"formula": "CsNbWO6", "space_group": "Imma", "property": "Bader charges", "method": {"name": "r²SCAN, with Bader's analysis of the density", "program": "our DFT code", "known_error": "In our tests on over 100 crystals, our DFT code's and VASP's mean charges of an element differed by 0.01 e in the median, and by about 0.3 e at most, in perchlorates, where our DFT code's match a calculation with all the electrons."}, "notes": ["A Bader charge is not an oxidation state: in a salt it's usually smaller, and in an alloy it also counts how the atoms share the space.", "Our own script averages the atoms' charges, and gives any maximum of the density on a bond between two like atoms of a non-metal or metalloid to those atoms.", "The values leave out spin–orbit coupling.", "The remaining notes are on the crystal's structure and ground state.", "In a wide-gap oxide of Ti, V, Nb, Ta, Mo or W, the gap in r²SCAN is typically 0 to 15% below the measured edge of absorption, by our tests.", "With spin–orbit coupling a gap in r²SCAN is usually too narrow, so it needn't be nearer the real one than the gap without."], "values": {"mean_charges_e": {"Cs": 0.92, "Nb": 2.92, "W": 3.2, "O": -1.17}, "mean_basin_volumes_Å3": {"Cs": 36.6, "Nb": 8.9, "W": 8.6, "O": 14.4}}, "structure": {"cell": {"a": 7.312, "b": 7.383, "c": 10.416}, "sites": [["Cs", "4e", 0, 0.25, 0.6274], ["Nb", "4a", 0, 0, 0], ["W", "4c", 0.25, 0.25, 0.25], ["O", "4e", 0, 0.25, 0.3074], ["O", "4e", 0, 0.25, 0.9372], ["O", "16j", 0.1895, 0.0688, 0.1277]], "relaxed_in": "r²SCAN", "starting_structure": "a calculated one from the Materials Project"}, "ground_state": {"method": "r²SCAN", "program": "our DFT code", "energy_above_hull_meV_per_atom": 0, "magnetic_order": "none"}, "run_times": {"this_property": ["Our DFT code, r²SCAN single point with Bader charges (18 atoms, 5×5×5 k-mesh): 27 s on 4 vCPUs (Intel Xeon)."]}}